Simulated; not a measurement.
{"film": "Ni2Al3", "face": "Ni₂Al₃(10-11)", "precursor": "Ni(dmap)2", "co_reactants": ["Al(CH3)3", "H2"], "abbreviations": {"Hdmap": "1-dimethylamino-2-propanol, C5H13NO", "dmap": "1-dimethylamino-2-propoxide, C5H12NO"}, "about": "A calculated cycle of thermal atomic layer deposition (ALD), in growth on one face of the film itself, so it says nothing of nucleation on another material. Its values are calculated, and use a measurement only where they say so. The precursor and the process may never have been tried, and volatility wasn't calculated. * marks an adsorbed species, (g) a gas and (s) a solid. Formulas show which atoms are joined, and no multiple bonds.", "caveat": "In rev-vdW-DF2's tests of this slab with Cl, CO and an adatom, a finer k-mesh than the energies' moved an energy of adsorption by up to 0.01 eV (0.9%), a wider cell (where the site was the same) by 0.01 eV (0.9%), and more held layers by 0.04 eV (2.9%), where the percentages are of those energies' mean size.", "series": ["Thermal ALD on Ni₂Al₃(10-11) with Al(CH3)3 and then H2, in which the metal's precursor changes", "Thermal ALD on Ni₂Al₃(10-11) from Ni(dmap)2, in which the co-reactant changes", "Thermal ALD from Ni(dmap)2 and Al(CH3)3 and then H2, in which the film or its face changes"], "conditions": "Ni(dmap)2 at 10 Pa for 2 s, then Al(CH3)3 at 100 Pa for 10 s, then H2 at 100 Pa for 10 s, each followed by 5 s in vacuum. Single Al(CH3)3 units are in equilibrium with larger molecules, which are taken to land as such units with no barrier.", "method": {"slab": "The slab was cut from the crystal at rev-vdW-DF2's lattice (a = 4.023, c = 4.895 Å), and is 8.5 Å thick, with its lowest 56% of atoms held and Al outermost. In rev-vdW-DF2 it had the lowest surface energy of 27 endings of 9 low-index faces that aren't polar, each in its smallest cell, at chemical potentials midway between those of the film's equilibria with its two neighbouring solids.", "dft": "Plane-wave PAW DFT in our DFT code. Each adsorbed fragment and each step was calculated alone on a slab about 11 to 14 Å wide. Learned potentials proposed poses and paths, and rev-vdW-DF2 gave the structures and the adsorbates' harmonic vibrations. r²SCAN+rVV10, optB88-vdW and RPBE are single points on those. optB88-vdW is close kin to rev-vdW-DF2, so their agreement shows little. RPBE has no dispersion, and can leave a molecule unbound on those structures, which acts as a false barrier to its landing, so its kinetics means little for bulky precursors.", "network": "The steps were listed by rule: the loss of each ligand, the scissions of small fragments, chosen transfers of H and of ligands, and the ways to volatile products. A step outside that list may be faster. A metal complex or silane that any of our cycles doses is taken only in the pose in which it lands, even where a step makes it on the face. Some have a form that is lower by 0.2 to about 2 eV, so such a step can be far too slow. A larger ligand breaks down only by the one or two routes that a rough search with the learned potential PET-MAD found easiest, and takes H in one order. That choice matters: for one Ru precursor, adding other cycles' carbon fragments cut the growth 7 to 600 times, and the precursor's own deposition thousands of times. The co-reactant by itself runs on all this cycle's steps, which depend on the precursor's ligands, so its own deposit, and whether growth counts as self-limited, can differ greatly between cycles on one face.", "rates": "Harmonic transition-state theory, on the adsorbates' own modes less a saddle's lowest, with those under 50 cm⁻¹ raised to that, and ideal gases with their full entropy. There's no tunnelling, and equivalent paths count once. Diffusion and a molecule's landing in its adsorbed state are assumed to have no barrier. An atom joins or leaves a solid, with no barrier, as a bare adatom. On a flat face a lone one usually lies well above the solid, so the last ligand may leave more easily at a real step or island. A metal atom can also do so with one of the face's O, as at a kink, and in a further run with one halogen. Either can give etching, which may or may not be real. Where DFT's layers of a compound film's own elements, or of Al or Zn, gather into islands, atoms also pass straight between those and the solids, which can speed etching as well as growth, though a step's values are a lone adatom's. Other atoms first have to leave theirs.", "simulation": "Our own mean-field rate equations, with 15 sites a nm² and nothing fitted to measurements, ran from the clean face for up to 100 cycles. Residues can go on building up for thousands, so even a growth that isn't marked as still changing may later fall, or stop. By-products never return, one with a metal, Si or B but no C or H leaves no faster than its vapour pressure in that functional allows (where it isn't also a reactant, and the calculated solids and 100 Pa of O2 can make it up; RPBE's is often many powers of ten above the others', and can give false etching), and the face keeps its structure. In a cycle, residues stay on top and block the face, and a solid that their chemical potentials favour is only noted. The precursor was also run by itself, on the steps that all its cycles on this face share, and once more with its metal's carbides, nitrides, oxides and phosphides free to grow and one atomic layer of the film within reach. Any carbon of its own can also become graphite, with no barrier, in a third such run, and in no other. In those three its own O, and its N except on a nitride, are crowded as its other fragments are. No other solid has a surface of its own, so the model can miss the growth of an oxide that ends a real window. The cycles ended sooner only where they repeated exactly, or were very slow to integrate. Any others are marked as still changing if their deposit varied by over 5% plus 0.005 atoms a nm² in the last 30, unless they swing. A swing's mean can depend on the time steps. The metal and each calculated compound of the film's two elements can grow, with no barrier to nucleation or to mixing, though a bare metal atom reaches a compound only through its pure solid, and one atomic layer of the earlier film can react in each cycle, or in the whole of a reactant's run by itself. Many windows rest on that depth. Bare foreign adatoms that are under 1e-20 a site name no solid, unless the face also holds islands of them, or bare carbon chains.", "crowding": "A fragment's binding weakens as in DFT's layers of it, or of one with the same two or more atoms other than H, and steeply beyond the densest, which a small cell can make too sharp for a large ligand. Any other, and NH3, is raised by the layer's spreading pressure times its van der Waals footprint, and if it's volatile by at most its binding. Any attraction in DFT's layers is left out, unless single atoms gather into islands. A gas with a calculated vapour pressure counts as volatile above 1e-4 Pa, a sharp switch that can itself start or stop the growth. Only this cycle's own layers lend their curves, so another cycle on this face may crowd the same fragment differently. A molecule that may lie on top of the layer takes almost no room, so one that evaporates slowly can pile up past a layer. A metal complex's saddle is raised as its reactants are, and any other by the mean of its two sides. There are no hydrogen bonds between unlike species, so NH3 and H2O are hindered too much. In 5678 of our rev-vdW-DF2 calculations of a fragment or a saddle in a layer of another, made after this rule was chosen, the mean rise was 0.52 eV, and 0.80 eV by this rule, whose mean error was 0.50 eV (77% of the rises' mean size). 40% of those layers were of O, CO, Cl or F, and 75% on pure metals. A full layer can jam, since a step's products need their whole size in it, which can give a false lack of growth. Growth can be very sensitive to those sizes: making one residue 7% smaller cut one cycle's a hundredfold, and giving fragments that differ only in H their own sizes, in place of one, moved some onsets by over 200 K, in several functionals alike. The model also assumes that H crowds only H, that bare metal atoms crowd only each other, that a co-reactant's own O, N, halogen, Si, B, Al or Zn species crowd only each other (but for O beside a halide or oxide precursor), and that all the rest crowd each other. In DFT's layers those groups do crowd each other. The assumption stands in for a real layer's defects and for reactions on top of it, so the groups' amounts can add up to more than a real face holds. One further run has a single group. Where a layer was calculated in two cells, and its lone fragment binds more strongly in the wider one than in the narrower, that gain is left out, as is any smaller repulsion."}, "checks_against_measurements": ["This model missed our pass mark against published processes (70% of each outcome right, and temperatures within 50 K, better than guessing their median and 75% in order). So did an earlier version, whose cases guided its changes. It ran at its own doses, on flat faces, and is fitted to no case, but wasn't built blind to any. Growth counted, self-limited or not, at any temperature that the paper tried, unless one foreign solid stayed favoured. The figures are rev-vdW-DF2's. Its new cases are too few for a pass. Of 6 processes that grew the metal, it grew it in 3, but all of those are just old cases with one more dose. In 6 that grew an oxide or a nitride, it grew no metal, but nothing else either. For 7 precursors, its temperatures of decomposition were a mean 219 K from the published ones (42% of the absolute temperature; +162 K with its sign), or 120 K (23%; +40 K) if their carbon can become graphite, against 85 K for guessing their median. Many of the published ones are only upper bounds, and one is disputed. On the old cases, which are no test of the changes, it grew the metal in 19 of the 24 that did (RPBE in 4, and rev-vdW-DF2 in 2 if every adsorbate crowds every other), and wrongly in 3 of the 11 that didn't. It was off by 78 K (16%; +58 K) in 18 lowest reported temperatures of growth, against 47 K for guessing, and by 267 K (50%; +255 K) in 8 of decomposition, or 126 K (24%; +37 K) with graphite, against 86 K. Temperatures outside 50 to 650 °C count as those ends, and without graphite 9 of the 15 precursors didn't decompose below 650 °C. Most of the processes that grew the metal burn the ligands of Ru, Rh or Ir, and none confirms the model's growth from a chloride, or of a silicide or an aluminide.", "The model also missed our pass mark on published processes for Co, Cu, Ni, Pt, W and four nitrides, with no silicide or aluminide among them. They were listed beforehand, but the model was then changed after runs on closely related cycles, and a few weren't calculated. In rev-vdW-DF2 it grew the metal in 13 of 15 that did (7 if every adsorbate crowds every other, and 4 in RPBE), though two of those were only a Cu precursor's own decomposition. The count stayed at 13 until more of nitrogen's steps were added, which made it 14, but that came after these results had been seen, so the gain is no test. It grew the metal in just 2 of 12 more that had been set aside as poorer tests. It grew a conducting nitride in 2 of 10 that did, and only from 450 °C. Of 28 that gave an oxide, another nitride or nothing, it wrongly grew the conductor in 11 (4 with that crowding), and nothing in 14. With O₂ or O₃ as the only co-reactant, all 12 processes of Co, Cu, Ni and W really gave oxides, but it gave the metal in 7. It was off by a mean 122 K (23% of the absolute temperature; +89 K with its sign) in 11 lowest reported temperatures of growth, most of all on the nitrides, against 79 K for guessing their median. In 11 temperatures of decomposition, many only bounds and none on Cu or Ni, it was off by 264 K (51%; +264 K), or 135 K (26%; +84 K) with graphite, against 66 K. Those figures count as 650 °C the 2 that didn't grow below that, and the 7 that didn't decompose (1 with graphite).", "Every one was too far uphill in every method, so the methods' spread doesn't show this error. VASP repeated three of them in all but RPBE, and was a further 0.05 to 0.36 eV uphill (2% to 13% of the error). In rev-vdW-DF2, 93 differences between them of over 0.3 eV (5.1 on average) were 15% off, and 95% had the right sign. So rev-vdW-DF2 missed our pass mark (0.5 eV and 15%). For 3 that burn two precursors' ligands, the mean absolute error was 5.53 eV (8.9% of the mean size) in rev-vdW-DF2, 4.46 (7.1%) in r²SCAN+rVV10, 5.67 (9.1%) in optB88-vdW and 4.88 (7.8%) in RPBE. So rev-vdW-DF2 missed our pass mark (the same).", "Against 15 barriers of small molecules on Ru, Rh, Ir and NiAl, derived from measurements (three are those of functionals that match molecular beams, one of them RPBE), the mean absolute error was 0.41 eV (46% of the mean size) in rev-vdW-DF2, 0.50 (55%) in r²SCAN+rVV10, 0.35 (39%) in optB88-vdW and 0.16 (18%) in RPBE. On average rev-vdW-DF2 put the 7 from the gas 0.56 eV (77%) too low, the 5 splittings on the surface 0.29 eV (31%) too low and the 3 recombinations 0.28 eV (22%) too high. In rev-vdW-DF2, 29 differences between them of over 0.2 eV (0.87 on average) were 58% off, and 86% had the right sign. So rev-vdW-DF2 missed our pass mark (0.2 eV and 25%, with differences under 50% off and 85% right in sign). RPBE met it. Trends between faces are barely tested. No measured case had a halogen, a precursor or a large ligand, or was on Mo or a silicide.", "Against 9 binding energies of H, O and small molecules on Ru, Rh and Ir, derived from measurements, the mean absolute error was 0.33 eV (29% of the mean size) in rev-vdW-DF2, 0.49 (43%) in r²SCAN+rVV10, 0.33 (29%) in optB88-vdW and 0.29 (25%) in RPBE. In rev-vdW-DF2, all of them were too strong. RPBE's error is mostly that of NH₃ and two alkanes, which it binds too weakly or not at all. In rev-vdW-DF2, 7 differences between them of over 0.2 eV (0.61 on average) were 25% off, and 100% had the right sign. So rev-vdW-DF2 missed our pass mark (0.2 eV and 25%, with differences under 50% off and 85% right in sign). Trends between faces are barely tested. No measured case had a halogen, a precursor or a large ligand, or was on Mo or a compound."], "this_network": {"fragments": 91, "steps": {"with a saddle": 143, "with no saddle on their lowest proposed path": 1}, "layers": 20}, "how_steps_are_given": "Each functional's list is the reaction energy and the barrier (electronic, in eV), and log10 of the rate constant per second at 200, 300 and 400 °C. All are for the bare face, and count from reactants that lie apart, so crowding changes them. A rate is the constant times each reactant's coverage, and a landing's is for one site at its dose's pressure. The bonds and the prefactor are rev-vdW-DF2's, and the prefactor goes with the electronic barrier at 300 °C. The lists of fastest steps rank only scissions, chosen transfers and desorption, and not additions or most other reverse steps, which may be faster.", "cycle": {"simulation": "rev-vdW-DF2's at 300 °C", "outcome": "self-limited growth, with solid C favoured; a dose converts or removes nearly all of the main solid within reach, so the amounts may depend on that assumed depth", "its last cycle's balance for each Ni atom, to two figures, without traces but with side reactions, which an endless supply of gas can make huge": "Ni(dmap)2(g) + 2.1 Al(CH3)3(g) → 0.04 Ni2Al3(s) + 0.038 Ni3Al4(s) + 0.81 NiAl(s) + 0.64 Al(dmap)(CH3)2(g) + 0.41 AlH2(dmap)(g) + 0.95 CH3N(CH3)CH2C(CH3)O(g) + 0.066 H2(g) + 5.1 CH3(g)", "route": "One closed route along that cycle's net flows, for one unit of NiAl. Others run beside it, so its net reaction needn't be the balance. On balance this route takes up no H2.", "net": {"reaction": "Ni(dmap)2(g) + 5/3 Al(CH3)3(g) → NiAl(s) + 2/3 AlH2(dmap)(g) + 4/3 CH3N(CH3)CH2C(CH3)O(g) + 5 CH3(g)", "electronic energy, and free energy at 200, 300 and 400 °C with each gas at 1 bar, in eV": {"rev-vdW-DF2": [7.53, 3.64, 2.96, 2.29], "r²SCAN+rVV10": [6.94, 3.05, 2.37, 1.7], "optB88-vdW": [7.58, 3.68, 3.0, 2.33], "RPBE": [6.39, 2.5, 1.82, 1.15]}, "agreement": "The functionals agree on the sign at 300 °C, where they differ by up to 1.18 eV, or 47% of its mean size.", "by_other_methods": {"about": "Enthalpy at 298 K, partly from measurement. The gases and the solid's free atoms are in each method, in Gaussians, with rev-vdW-DF2's vibrations. The atoms condense by their elements' measured enthalpies of sublimation (CRC Handbook, 2000), and a compound forms from its elements in rev-vdW-DF2. It has no spin–orbit coupling, whose lowering of a heavy atom would put deposition further downhill. No rate or simulation uses it. Against the tabulated enthalpies of 12 reductions of gaseous halides and oxides by H₂, the mean absolute error was 0.46 eV (20% of the mean size) in ωB97M-V, 0.55 (23%) in ωB97M(2) and 0.35 (15%) in CCSD(T). So ωB97M-V missed our pass mark (0.5 eV and 15%). On the 26 reactions by which the slabs' methods were checked, the mean absolute error was 0.72 eV (21% of the mean size) in ωB97M-V, 0.85 (25%) in ωB97M(2) and 0.32 (9.4%) in CCSD(T). On the 3 that burn ligands, the mean absolute error was 1.68 eV (2.7% of the mean size) in ωB97M-V, 1.68 (2.7%) in ωB97M(2) and 0.32 (2.1%) in CCSD(T) (on the 1 that gave a value). No scored case had Rh or Ir. The double hybrid ωB97M(2) can break down on Ni and Co complexes: it gives 4.0 eV for Ni(CO)4 → Ni + 4 CO, over twice CCSD(T)'s 1.9. No scored case had Co.", "enthalpy_at_25_°C_eV": {"CCSD(T)": 7.42, "ωB97M-V": 7.01, "ωB97M(2)": 7.95}}}, "doses": [{"dose": "Ni(dmap)2", "sum": "5/3 NiAl(s) + Ni(dmap)2(g) → 1/3 Ni5Al3(s) + 2/3 AlH2(dmap)(g) + Ni* + 4/3 CH3N(CH3)CH2C(CH3)O(g)", "steps": [{"step": "Ni(dmap)2(g) → Ni(dmap)2*", "rev-vdW-DF2": [-5.39, 0.0, 3.7, 3.7, 3.6], "r²SCAN+rVV10": [-5.49, 0.0, 3.7, 3.7, 3.6], "optB88-vdW": [-5.6, 0.0, 3.7, 3.7, 3.6], "RPBE": [-3.44, 0.0, 3.7, 3.7, 3.6]}, {"step": "Ni(dmap)2* → Ni(dmap)* + dmap*", "rev-vdW-DF2": [-0.92, 0.33, 9.7, 10.3, 10.7], "r²SCAN+rVV10": [-0.83, 0.47, 8.2, 9.1, 9.7], "optB88-vdW": [-0.9, 0.3, 10.0, 10.6, 11.0], "RPBE": [-1.13, 0.45, 8.4, 9.3, 9.8], "log10_prefactor": 13.2}, {"step": "Ni(dmap)* → Ni* + dmap*", "rev-vdW-DF2": [0.2, 0.8, 4.0, 5.5, 6.5], "r²SCAN+rVV10": [0.34, 0.9, 3.0, 4.6, 5.8], "optB88-vdW": [0.18, 0.79, 4.1, 5.5, 6.6], "RPBE": [0.25, 0.94, 2.4, 4.2, 5.4], "log10_prefactor": 12.5}, {"step": "dmap* → CH3N(CH3)CH2C(CH3)O* + H*", "times": "4/3", "rev-vdW-DF2": [-0.05, -1.5, 1.1, 3.0], "r²SCAN+rVV10": [-0.04, 1.66, -2.4, 0.4, 2.3], "optB88-vdW": [-0.12, 1.59, -1.7, 1.0, 2.9], "RPBE": [0.05, 1.6, -1.8, 0.9, 2.8], "log10_prefactor": 15.0}, {"step": "CH3N(CH3)CH2C(CH3)O* → CH3N(CH3)CH2C(CH3)O(g)", "times": "4/3", "rev-vdW-DF2": [3.17, 3.17, -12.5, -6.8, -2.8], "r²SCAN+rVV10": [3.34, 3.34, -14.4, -8.3, -4.1], "optB88-vdW": [3.31, 3.31, -14.0, -8.0, -3.8], "RPBE": [1.73, 1.73, 2.8, 5.8, 7.9], "log10_prefactor": 21.1}, {"step": "5/2 NiAl(s) → 1/2 Ni5Al3(s) + Al*", "times": "2/3", "reaction_energy_eV": {"rev-vdW-DF2": 0.93, "r²SCAN+rVV10": 1.14, "optB88-vdW": 0.83, "RPBE": 0.9}}, {"step": "Al* + dmap* → Al(dmap)*", "times": "2/3", "note": "Its top is the highest of several saddles.", "rev-vdW-DF2": [0.38, 1.12, 1.8, 3.8, 5.3], "r²SCAN+rVV10": [0.38, 1.22, 0.7, 3.0, 4.5], "optB88-vdW": [0.39, 1.09, 2.1, 4.1, 5.5], "RPBE": [0.24, 0.97, 3.4, 5.1, 6.4], "log10_prefactor": 13.6}, {"step": "Al(dmap)* + H* → AlH(dmap)*", "times": "2/3", "rev-vdW-DF2": [-0.02, 0.47, 7.9, 8.7, 9.3], "r²SCAN+rVV10": [-0.11, 0.43, 8.3, 9.1, 9.6], "optB88-vdW": [0.02, 0.5, 7.6, 8.5, 9.1], "RPBE": [0.06, 0.53, 7.3, 8.3, 8.9], "log10_prefactor": 12.9}, {"step": "AlH(dmap)* + H* → AlH2(dmap)*", "times": "2/3", "rev-vdW-DF2": [-0.13, 0.4, 8.6, 9.2, 9.7], "r²SCAN+rVV10": [-0.25, 0.4, 8.5, 9.2, 9.7], "optB88-vdW": [-0.08, 0.47, 7.8, 8.6, 9.2], "RPBE": [-0.02, 0.47, 7.8, 8.6, 9.2], "log10_prefactor": 12.7}, {"step": "AlH2(dmap)* → AlH2(dmap)(g)", "times": "2/3", "rev-vdW-DF2": [2.55, 2.55, -7.2, -2.6, 0.5], "r²SCAN+rVV10": [2.91, 2.91, -11.0, -5.8, -2.2], "optB88-vdW": [2.54, 2.54, -7.1, -2.6, 0.6], "RPBE": [1.4, 1.4, 5.1, 7.5, 9.1], "log10_prefactor": 19.8}]}, {"dose": "Al(CH3)3", "sum": "1/3 Ni5Al3(s) + 5/3 Al(CH3)3(g) + Ni* → 8/3 NiAl(s) + 5 CH3(g)", "steps": [{"step": "Al(CH3)3(g) → Al(CH3)3*", "times": "5/3", "rev-vdW-DF2": [-1.17, 0.0, 5.0, 4.9, 4.9], "r²SCAN+rVV10": [-1.32, 0.0, 5.0, 4.9, 4.9], "optB88-vdW": [-1.18, 0.0, 5.0, 4.9, 4.9], "RPBE": [-0.38, 0.0, 3.7, 3.2, 2.9]}, {"step": "Al(CH3)3* → Al(CH3)2* + CH3*", "times": "5/3", "rev-vdW-DF2": [-0.58, 0.0, 12.8, 12.7, 12.7], "r²SCAN+rVV10": [-0.64, 0.02, 12.5, 12.5, 12.5], "optB88-vdW": [-0.58, 0.0, 12.8, 12.8, 12.8], "RPBE": [-0.65, 0.0, 12.9, 12.8, 12.8], "log10_prefactor": 12.7}, {"step": "Al(CH3)2* → Al(CH3)* + CH3*", "times": "5/3", "rev-vdW-DF2": [-0.64, 0.01, 12.8, 12.8, 12.8], "r²SCAN+rVV10": [-0.61, 0.06, 12.3, 12.4, 12.5], "optB88-vdW": [-0.7, 0.0, 12.9, 12.9, 12.9], "RPBE": [-0.75, 0.0, 12.8, 12.8, 12.9], "log10_prefactor": 12.9}, {"step": "Al(CH3)* → Al* + CH3*", "times": "5/3", "rev-vdW-DF2": [-0.22, 0.72, 4.6, 5.9, 6.8], "r²SCAN+rVV10": [-0.18, 0.81, 3.6, 5.1, 6.1], "optB88-vdW": [-0.22, 0.76, 4.2, 5.5, 6.5], "RPBE": [-0.11, 0.93, 2.4, 4.0, 5.2], "log10_prefactor": 12.2}, {"step": "CH3* → CH3(g)", "times": "5", "rev-vdW-DF2": [2.63, 2.63, -11.2, -6.5, -3.3], "r²SCAN+rVV10": [2.53, 2.53, -10.2, -5.7, -2.6], "optB88-vdW": [2.64, 2.64, -11.3, -6.7, -3.4], "RPBE": [2.27, 2.27, -7.3, -3.3, -0.6], "log10_prefactor": 16.6}, {"step": "Ni* → Ni(s)", "reaction_energy_eV": {"rev-vdW-DF2": 0.06, "r²SCAN+rVV10": -0.2, "optB88-vdW": 0.13, "RPBE": 0.2}}, {"step": "3/11 Ni5Al3(s) + Al* → 5/11 Ni3Al4(s)", "times": "11/9", "reaction_energy_eV": {"rev-vdW-DF2": -0.69, "r²SCAN+rVV10": -0.85, "optB88-vdW": -0.64, "RPBE": -0.64}}, {"step": "Ni3Al4(s) → 3 NiAl(s) + Al*", "times": "5/9", "reaction_energy_eV": {"rev-vdW-DF2": 0.41, "r²SCAN+rVV10": 0.5, "optB88-vdW": 0.42, "RPBE": 0.34}}, {"step": "1/3 Ni(s) + Al* → 1/3 NiAl3(s)", "times": "3", "reaction_energy_eV": {"rev-vdW-DF2": -0.47, "r²SCAN+rVV10": -0.54, "optB88-vdW": -0.41, "RPBE": -0.43}}, {"step": "1/2 NiAl3(s) → 1/2 NiAl(s) + Al*", "times": "2", "reaction_energy_eV": {"rev-vdW-DF2": 0.09, "r²SCAN+rVV10": 0.14, "optB88-vdW": 0.04, "RPBE": 0.05}}]}]}, "competing_reactions": {"fastest_steps_of_each_reactant_and_ligand": {"Ni(dmap)2*": [{"step": "Ni(dmap)2* → Ni(dmap)* + dmap*", "values": "as above"}, {"step": "Ni(dmap)2* → Ni(CH3N(CH3)CH2C(CH3)O)(dmap)* + H*", "rev-vdW-DF2": [0.22, 1.42, 0.5, 2.9, 4.5], "r²SCAN+rVV10": [0.25, 1.42, 0.6, 2.9, 4.6], "optB88-vdW": [0.17, 1.41, 0.7, 3.0, 4.6], "RPBE": [0.52, 1.49, -0.2, 2.3, 4.0], "log10_prefactor": 15.4}, {"step": "Ni(dmap)2* + H* → Ni(dmap)* + Hdmap*", "rev-vdW-DF2": [0.8, 1.86, -5.8, -2.4, 0.0], "r²SCAN+rVV10": [0.94, 2.07, -8.0, -4.2, -1.6], "optB88-vdW": [0.95, 1.97, -6.9, -3.4, -0.8], "RPBE": [0.49, 1.87, -6.0, -2.6, -0.2], "log10_prefactor": 13.9}, {"step": "Ni(dmap)2* → Ni(dmap)2(g)", "rev-vdW-DF2": [5.39, 5.39, -37.8, -28.0, -21.1], "r²SCAN+rVV10": [5.49, 5.49, -38.9, -28.9, -21.8], "optB88-vdW": [5.6, 5.6, -40.1, -29.8, -22.6], "RPBE": [3.44, 3.44, -17.0, -10.8, -6.4], "log10_prefactor": 19.4}], "Al(CH3)3*": [{"step": "Al(CH3)3* → Al(CH3)2* + CH3*", "values": "as above"}, {"step": "Al(CH3)3* → Al(CH3)3(g)", "rev-vdW-DF2": [1.17, 1.17, 5.8, 7.8, 9.2], "r²SCAN+rVV10": [1.32, 1.32, 4.2, 6.5, 8.1], "optB88-vdW": [1.18, 1.18, 5.7, 7.8, 9.2], "RPBE": [0.38, 0.38, 13.0, 13.1, 13.1], "log10_prefactor": 18.1}], "H2*": [{"step": "H2* → H2(g)", "rev-vdW-DF2": [0.05, 0.05, 11.5, 11.4, 11.3], "r²SCAN+rVV10": [0.05, 0.05, 11.5, 11.4, 11.3], "optB88-vdW": [0.06, 0.06, 11.3, 11.3, 11.2], "RPBE": [-0.01, 0.0, 12.1, 11.9, 11.8], "log10_prefactor": 11.8}, {"step": "H2* → 2 H*", "rev-vdW-DF2": [-0.8, 0.24, 8.2, 8.4, 8.6], "r²SCAN+rVV10": [-0.92, 0.27, 7.9, 8.2, 8.4], "optB88-vdW": [-0.87, 0.26, 8.0, 8.3, 8.5], "RPBE": [-0.73, 0.32, 7.3, 7.7, 8.0], "log10_prefactor": 10.6}], "dmap*": [{"step": "dmap* → CH3CHCH2N(CH3)CH3* + O*", "rev-vdW-DF2": [-1.6, 1.25, 1.2, 3.4, 4.9], "r²SCAN+rVV10": [-1.72, 1.27, 1.0, 3.2, 4.8], "optB88-vdW": [-1.67, 1.22, 1.6, 3.7, 5.2], "RPBE": [-1.5, 1.42, -0.6, 1.9, 3.7], "log10_prefactor": 14.4}, {"step": "dmap* → CH3N(CH3)CH2C(CH3)O* + H*", "values": "as above"}], "CH3*": [{"step": "CH3* → CH2* + H*", "rev-vdW-DF2": [-0.02, 1.44, -1.7, 0.7, 2.4], "r²SCAN+rVV10": [0.0, 1.56, -2.9, -0.3, 1.5], "optB88-vdW": [-0.07, 1.49, -2.2, 0.3, 2.1], "RPBE": [0.02, 1.5, -2.4, 0.2, 1.9], "log10_prefactor": 13.4}, {"step": "CH3* → CH3(g)", "values": "as above"}]}, "the_precursor_alone": {"about": "One dose and purge of the precursor on the clean face at 400 °C, in rev-vdW-DF2's simulation.", "gases_given_off_less_taken_up_per_nm2": {"CH3N(CH3)CH2C(CH3)O(g)": 8100, "H2(g)": 4100, "Ni(dmap)2(g)": -4100, "CH3CHCHN(CH3)CH3(g)": 9.1, "CH3NCH2(g)": 2.1, "CH3CHCH2(g)": 1.9, "Hdmap(g)": 0.79}, "left_on_each_nm2": {"Ni*": 12, "O*": 11, "CH2CC*": 0.2, "CH3NCH*": 0.18, "CH*": 0.1, "CHCHCH*": 0.098}, "one_of_its_routes": "Ni(dmap)2(g) → Ni(s) + 2 CH3N(CH3)CH2C(CH3)O(g) + H2(g)", "steps": [{"step": "Ni(dmap)2(g) → Ni(dmap)2*", "values": "as above"}, {"step": "Ni(dmap)2* → Ni(dmap)* + dmap*", "values": "as above"}, {"step": "Ni(dmap)* → Ni(CH3N(CH3)CH2C(CH3)O)* + H*", "times": "2", "rev-vdW-DF2": [0.43, 1.5, -0.5, 1.9, 3.7], "r²SCAN+rVV10": [0.46, 1.49, -0.5, 1.9, 3.7], "optB88-vdW": [0.37, 1.47, -0.3, 2.1, 3.8], "RPBE": [0.55, 1.59, -1.5, 1.1, 3.0], "log10_prefactor": 15.1}, {"step": "Ni(CH3N(CH3)CH2C(CH3)O)* → Ni* + CH3N(CH3)CH2C(CH3)O*", "times": "2", "rev-vdW-DF2": [-0.29, 3.9, 5.3, 6.3], "r²SCAN+rVV10": [-0.16, 0.85, 3.1, 4.7, 5.8], "optB88-vdW": [-0.31, 0.81, 3.6, 5.0, 6.1], "RPBE": [-0.24, 0.99, 1.7, 3.5, 4.7], "log10_prefactor": 12.2}, {"step": "Ni* + dmap* → Ni(dmap)*", "rev-vdW-DF2": [-0.2, 0.61, 6.4, 7.5, 8.3], "r²SCAN+rVV10": [-0.34, 0.56, 6.9, 7.9, 8.6], "optB88-vdW": [-0.18, 0.62, 6.3, 7.4, 8.2], "RPBE": [-0.25, 0.69, 5.4, 6.7, 7.6], "log10_prefactor": 12.8}, {"step": "CH3N(CH3)CH2C(CH3)O* → CH3N(CH3)CH2C(CH3)O(g)", "times": "2", "values": "as above"}, {"step": "2 H* → H2*", "rev-vdW-DF2": [0.8, 1.05, 2.4, 4.2, 5.6], "r²SCAN+rVV10": [0.92, 1.19, 0.9, 3.0, 4.5], "optB88-vdW": [0.87, 1.13, 1.5, 3.5, 5.0], "RPBE": [0.73, 1.05, 2.3, 4.2, 5.6], "log10_prefactor": 13.4}, {"step": "H2* → H2(g)", "values": "as above"}, {"step": "Ni* → Ni(s)", "values": "as above"}]}, "by_thermodynamics": {"about": "Each reactant's most favourable overall reaction by itself or with the film, whatever its rate, among the calculated solids and this network's gases, by rev-vdW-DF2's free energy at 300 °C.", "Ni(dmap)2": {"reaction": "13/3 Ni2Al3(s) + Ni(dmap)2(g) → 2/3 Al2O3(s) + 29/3 NiAl(s) + 2 AlN(s) + 4 C(s) + 6 CH4(g)", "electronic energy, and free energy at 200, 300 and 400 °C with each gas at 1 bar, in eV": {"rev-vdW-DF2": [-15.43, -19.27, -19.95, -20.61], "r²SCAN+rVV10": [-16.45, -20.3, -20.97, -21.64], "optB88-vdW": [-15.83, -19.67, -20.35, -21.01], "RPBE": [-14.55, -18.4, -19.07, -19.74]}, "agreement": "The functionals agree on the sign at 300 °C, where they differ by up to 1.90 eV, or 9% of its mean size."}, "Al(CH3)3": {"reaction": "Al(CH3)3(g) → 1/4 Al4C3(s) + 9/4 CH4(g)", "electronic energy, and free energy at 200, 300 and 400 °C with each gas at 1 bar, in eV": {"rev-vdW-DF2": [-1.58, -1.92, -1.98, -2.05], "r²SCAN+rVV10": [-1.71, -2.04, -2.11, -2.17], "optB88-vdW": [-1.54, -1.87, -1.94, -2.01], "RPBE": [-1.28, -1.62, -1.69, -1.75]}, "agreement": "The functionals agree on the sign at 300 °C, where they differ by up to 0.42 eV, or 22% of its mean size."}, "H2": "none"}, "decomposition_in_the_gas": {"method": "Single points in Gaussian bases in our DFT code, on PBE0-D3(BJ) structures, for the single steps that a search with the learned potential OrbMol-v2 found likeliest. Saddles have transition-state theory's rates, and bonds that break without one a ceiling, from rejoining at every collision. The rates are for 10 Pa of the vapour in 100 Pa of N2, and are forward ones alone, so less is lost where the products rejoin. Surfaces, chains and routes of several steps aren't counted, and can be far faster. Against 5 measured rates of silanes' and aluminium alkyls' eliminations at high pressure, the rates were off by a mean factor of 18.1 in ωB97M-V, 19.8 in PBE0-D3(BJ) and 86.0 in r²SCAN-D4. As free-energy barriers, in ωB97M-V, 8 differences between them of over 0.2 eV (0.68 on average) were 29% off, and 100% had the right sign. So ωB97M-V missed our pass mark (tenfold, with differences under 50% off and 85% right in sign). No transition metal's rate was checked, nor the slowing at low pressure. These rates aren't in the simulation.", "Ni(dmap)2": {"fastest_at_400_°C": "Ni(dmap)2 → NiH(dmap) + CH3N(CH3)CH2C(CH3)O", "doubts": ["Some of these results are doubtful; see the notes after them."], "log10 of the calculated channels' forward rate per second at 200, 300 and 400 °C": {"ωB97M-V": [-4.7, -1.4, 0.9], "PBE0-D3(BJ)": [-3.3, -0.3, 1.9], "r²SCAN-D4": [-3.3, 0.2, 2.5], "ωB97M(2)": [-8.7, -3.2, 0.1], "CCSD(T)": [-6.8, -1.6, 0.8]}, "notes_on_the_results": {"doubts": ["The total lacks Ni(dmap)2 → Ni(dmap)(CH3) + CH3N(CH3)CH2CHO, which has no rate but may be faster.", "The fastest channel, Ni(dmap)2 → NiH(dmap) + CH3N(CH3)CH2C(CH3)O, needs a change of spin, so its real rate may be lower by many powers of ten.", "ωB97M-V's energy of Ni(dmap)2 → NiH(dmap) + CH3N(CH3)CH2C(CH3)O is 44 kJ/mol below CCSD(T)'s 293 (both electronic), so the main value is unsure.", "The energy of Ni(dmap)2 → NiH(dmap) + CH3N(CH3)CH2C(CH3)O by ωB97M(2) lies 49 kJ/mol outside the other functionals' 243 to 262 (all electronic). Either side may be wrong."]}}, "Al(CH3)3": {"fastest_at_400_°C": "Al(CH3)3 → Al(CH3)2 + CH3", "log10 of a ceiling on the calculated channels' forward rate per second at 200, 300 and 400 °C": {"ωB97M-V": [-21.6, -14.8, -9.9], "PBE0-D3(BJ)": [-18.9, -12.6, -8.1], "r²SCAN-D4": [-17.6, -11.4, -7.1], "ωB97M(2)": [-21.1, -14.3, -9.6], "CCSD(T)": [-20.3, -13.7, -9.0]}}, "H2": {"fastest_at_400_°C": "H2 → 2 H", "log10 of a ceiling on the calculated channels' forward rate per second at 200, 300 and 400 °C": {"ωB97M-V": [-39.8, -31.6, -25.8], "PBE0-D3(BJ)": [-38.0, -30.1, -24.5], "r²SCAN-D4": [-39.4, -31.3, -25.6], "ωB97M(2)": [-39.8, -31.6, -25.8], "CCSD(T)": [-40.2, -31.9, -26.1]}}}}, "simulated_growth": {"about": "Simulated every 25 °C. Growth is the metal's atoms a nm² in the last cycle, and counts from 0.15. It's unlimited, as in chemical vapour deposition, if it's over 30 or if a dose of the precursor by itself still deposits over a quarter as much after 200 to 1,900 s of it, on the shared steps, which lack any traps or routes that this cycle's add. That deposit may then still be changing, by tenfold or more. What one reactant deposits otherwise is named at about that share, and etching is a net loss of the metal. Such rates assume an endless supply of gas. Self-limited growth needn't be saturated, since the cycle may clear the residues that stop a reactant by itself. A window is where growth is self-limited, the metal's share of the deposit is within 9 at.% of the film's, the precursor doesn't go on depositing with its residues, and no foreign solid is named. One is named only if it's favoured at the end of every dose (in unlimited growth, of the precursor's), among the elements and the incomplete set of compounds, nearly all binary, that were calculated. The face also has to hold over one atom a nm² of each of its foreign elements, even if only in whole ligands, so a solid may be favoured within a window too. Of several, the one that gains most for each of its atoms is named, though another may be more stable. Where the cycles swing, and no solid passes that test in all of them, one that passes it in over half of them is named. Wherever growth passed those tests as self-limited, up to five cycles were also run with the precursor's dose 100 times as long, and likewise with that of any co-reactant with Al or Zn. The precursor's part of a deposit is its metal, and that co-reactant's is all the rest. Unless that part was then under 4.5 atoms a nm², or under 7.5 times the usual growth, whole runs followed with the dose 10 and 100 times as long, and one that swings gives its mean. A rise from one length to the next is steep if each usual dose's length adds over 0.15 atoms a nm², and over a quarter of the usual growth. Growth doesn't count as self-limited where that part passes 45 atoms a nm² (80 for the precursor on a metal, with a co-reactant of Si or B, or with one of Al or Zn where the precursor alone deposits under 0.15) with or after a steep rise, even if it then levels off. Where the hundredfold dose gave under 45, but over 13.5 and over 22.5 times the usual growth, a dose 1,000 times as long was run too, which counts only if its own rise is steep. All those runs start from the clean face, which a longer dose can poison sooner, so a rise can be missed. The amounts are given up to 400 °C, and not for the further runs. All four functionals put every checked deposition from a halide, a carbonyl or RuO4 too far uphill, by about half of its enthalpy's mean size, so a lack of growth, or etching, may be false even where they agree.", "doubt": "Any metal from the precursor by itself grows at this compound face's rates, though it would soon cover the face, so such growth may be false. As the precursor lands, a ligand already lets go of much of its hold on the metal, so its binding includes that, and its first barriers aren't those of the whole molecule. Whether a search finds such a form is partly chance, and can make similar precursors' binding differ by over 2 eV. The precursor's carbon has no sink in the model's main runs, so any that stays shuts the face, and limits the growth by assumption. A lack of deposition by the precursor alone, or a window's upper end, is therefore no sign that it's stable. In the other limit, if its carbon can also become graphite with no barrier, which may be too easy, the precursor alone first goes on depositing at 225 °C in rev-vdW-DF2. Only bare C atoms and chains become graphite, so any other fragments can jam the face, and delay that by over 100 K. Growth counts as self-limited at 275 to 350 °C in rev-vdW-DF2, though it's unlimited at a lower temperature. Only thresholds tell the two apart, so it may still rise in step with the dose. At 100 °C in RPBE the cycles don't settle, but swing, and their mean is given. Such swings need the model's uniform layer, and may not be real. In rev-vdW-DF2 at 275 to 350 and 400 °C a dose converts or removes nearly all of the main solid in the one layer within reach, so with a deeper reach it might go on. Near or below the simulated amounts of O*, DFT's layers rebuild the face or react, so their saturation is unsure, and a real face may go on reacting.", "rev-vdW-DF2": {"outcomes": {"50 °C": "no growth of Ni2Al3", "75 to 200 °C": "no growth of Ni2Al3, with solid C favoured", "225 °C": "self-limited growth, off the film's composition, with solid C favoured", "250 °C": "unlimited growth, off the film's composition, with solid C favoured", "275 °C": "self-limited growth, off the film's composition, with solid C favoured; a dose converts or removes nearly all of the main solid within reach, so the amounts may depend on that assumed depth", "300 to 325 °C": "self-limited growth, with solid C favoured; a dose converts or removes nearly all of the main solid within reach, so the amounts may depend on that assumed depth", "350 °C": "self-limited growth, with solid Al2O3 favoured; a dose converts or removes nearly all of the main solid within reach, so the amounts may depend on that assumed depth", "375 °C": "growth, with solid C favoured; the co-reactant by itself, from the clean face, goes on depositing its own metal", "400 °C": "growth, with solid C favoured; a dose converts or removes nearly all of the main solid within reach, so the amounts may depend on that assumed depth; the co-reactant by itself, from the clean face, goes on depositing its own metal", "425 °C": "growth, off the film's composition, with solid C favoured; the co-reactant by itself, from the clean face, goes on depositing its own metal", "450 °C": "growth, off the film's composition, with solid Al2O3 favoured; the co-reactant by itself, from the clean face, goes on depositing its own metal", "475 °C": "growth, off the film's composition, with solid Al2O3 favoured; a dose converts or removes nearly all of the main solid within reach, so the amounts may depend on that assumed depth; the co-reactant by itself, from the clean face, goes on depositing its own metal", "500 to 575 °C": "the cycles deposit an excess of the co-reactant's metal, off the film's composition, with solid Al2O3 favoured; a dose converts or removes nearly all of the main solid within reach, so the amounts may depend on that assumed depth; the co-reactant by itself, from the clean face, goes on depositing its own metal", "600 to 650 °C": "unlimited growth, off the film's composition, with solid C favoured; a dose converts or removes nearly all of the main solid within reach, so the amounts may depend on that assumed depth; the co-reactant by itself, from the clean face, goes on depositing its own metal"}, "°C": [100, 150, 200, 250, 300, 350, 400], "Ni in a cycle": [0.0097, 0, 0.077, 1.2, 4.0, 2.4, 3.3], "Al in a cycle": [0.005, 0, 0.047, 0.79, 4.3, 3.6, 6.9], "Ni from the precursor alone, with no sink for its carbon": [0, 0.018, 0.011, 0.32, 0.053, 0.023, 0.068], "the same if its residues can form solids": [0, 0.018, 0.011, 0.3, 0.038, 0.023, 0.1], "Ni from the precursor alone, if its residues can form solids, and its carbon graphite, with no barrier": [0, 0.018, 0.023, 1.5, 0.17, 0.023, 0.1], "atoms from Al(CH3)3 alone, in one dose after a long exposure of the clean face": [0, 0, 0, 0, 0.028, 0.39, 3.5], "atoms a nm² in a cycle with longer doses of Al(CH3)3": {"350 °C, where a longer dose's amounts are still changing": {"times as long": [1, 10, 100], "Ni": [2.4, 2.8, 3.6], "Al": [3.6, 6.1, 30]}}, "still_changing_in_the_last_cycle": "100 and 325 to 425 °C", "C left in broken ligands by its first dose": [0, 0, 3.8, 10, 10, 8.0, 1.5], "at_200_°C_where_the_cycles_give_no_growth": {"left_on_each_nm2": {"CH2*": 8.1, "Ni*": 4.0, "CH*": 0.61, "O*": 0.6}, "most_limiting_step": "CH3* → CH3(g), in the dose and purge of Al(CH3)3. Its barrier on the bare face is 2.63 eV. Made ten times faster both ways, it raises the growth a few cycles later from 0.077 to 0.46, the most of 6 tried that pile up no residue. Over the last 20 of 200 more cycles the mean growth is 0.47 with that haste, and 0.077 without."}}, "r²SCAN+rVV10": {"outcomes": {"50 to 75 °C": "no growth of Ni2Al3", "100 °C": "self-limited growth, off the film's composition", "125 to 175 °C": "self-limited growth, off the film's composition, with solid C favoured", "200 to 225 °C": "self-limited growth, with solid C favoured", "250 to 275 °C": "self-limited growth, with solid C favoured; a dose converts or removes nearly all of the main solid within reach, so the amounts may depend on that assumed depth", "300 °C": "self-limited growth, with solid C favoured", "325 °C": "growth, with solid C favoured; a dose converts or removes nearly all of the main solid within reach, so the amounts may depend on that assumed depth; the co-reactant by itself, from the clean face, goes on depositing its own metal", "350 °C": "growth, off the film's composition, with solid C favoured; a dose converts or removes nearly all of the main solid within reach, so the amounts may depend on that assumed depth; the co-reactant by itself, from the clean face, goes on depositing its own metal", "375 °C": "growth, off the film's composition, with solid Al2O3 favoured; the co-reactant by itself, from the clean face, goes on depositing its own metal", "400 to 625 °C": "the cycles deposit an excess of the co-reactant's metal, off the film's composition, with solid Al2O3 favoured; the co-reactant by itself, from the clean face, goes on depositing its own metal", "650 °C": "the cycles deposit an excess of the co-reactant's metal, off the film's composition, with solid Al2O3 favoured; a dose converts or removes nearly all of the main solid within reach, so the amounts may depend on that assumed depth; the co-reactant by itself, from the clean face, goes on depositing its own metal"}, "°C": [100, 150, 200, 250, 300, 350, 400], "Ni in a cycle": [0.25, 0.18, 1.2, 1.4, 3.8, 4.1, 1.9], "Al in a cycle": [0.17, 0.17, 1.3, 2.0, 5.9, 12, 67], "Ni from the precursor alone, with no sink for its carbon": [-0.012, 0.017, 0.028, 0.086, 0.0091, 0.0094, 0.017], "Ni from the precursor alone, if its residues can form solids, and its carbon graphite, with no barrier": [-0.012, 0.017, 0.028, 0.17, 0.014, 0.0094, 0.02], "atoms from Al(CH3)3 alone, in one dose after a long exposure of the clean face": [0, 0, 0, 0.041, 0.77, 8.7, 33], "atoms a nm² in a cycle with longer doses of Ni(dmap)2": {"225 °C, where a longer dose's amounts are still changing": {"times as long": [1, 10, 100], "Ni": [1.3, 1.5, 1.7], "Al": [1.5, 1.7, 1.9]}}, "atoms a nm² in a cycle with longer doses of Al(CH3)3": {"275 °C": {"times as long": [1, 10, 100], "Ni": [2.1, 3.3, 3.1], "Al": [3.2, 5.6, 18]}, "300 °C": {"times as long": [1, 10, 100], "Ni": [3.8, 4.1, 2.8], "Al": [5.9, 10, 75]}}, "still_changing_in_the_last_cycle": "125, 175, 325 to 375, 425 to 450 and 650 °C", "earlier_cycles_that_did_grow_where_the_last_doesn't,_if_ten_or_more": {"50 °C": 14}, "C left in broken ligands by its first dose": [0, 0, 3.6, 10, 9.4, 5.2, 0.21], "at_75_°C_where_the_cycles_give_no_growth": {"left_on_each_nm2": {"CH3*": 8.2, "H*": 2.8}, "most_limiting_step": "CH3* → CH3(g), in the dose and purge of Ni(dmap)2. Its barrier on the bare face is 2.53 eV. Made ten times faster both ways, it raises the growth a few cycles later from 0.046 to 0.2, the most of 17 tried that pile up no residue. Over the last 20 of 200 more cycles the mean growth is 0.2 with that haste, and 0.045 without."}}, "optB88-vdW": {"outcomes": {"50 to 75 °C": "no growth of Ni2Al3", "100 to 200 °C": "no growth of Ni2Al3, with solid C favoured", "225 to 250 °C": "self-limited growth, off the film's composition, with solid C favoured", "275 to 300 °C": "self-limited growth, off the film's composition, with solid C favoured; a dose converts or removes nearly all of the main solid within reach, so the amounts may depend on that assumed depth", "325 °C": "self-limited growth, with solid C favoured; a dose converts or removes nearly all of the main solid within reach, so the amounts may depend on that assumed depth", "350 °C": "self-limited growth, with solid Al2O3 favoured; a dose converts or removes nearly all of the main solid within reach, so the amounts may depend on that assumed depth", "375 °C": "self-limited growth, with solid C favoured; a dose converts or removes nearly all of the main solid within reach, so the amounts may depend on that assumed depth", "400 °C": "growth, with solid C favoured; the co-reactant by itself, from the clean face, goes on depositing its own metal", "425 °C": "growth, off the film's composition, with solid C favoured; a dose converts or removes nearly all of the main solid within reach, so the amounts may depend on that assumed depth; the co-reactant by itself, from the clean face, goes on depositing its own metal", "450 °C": "unlimited growth, off the film's composition, with solid C favoured; the co-reactant by itself, from the clean face, goes on depositing its own metal", "475 °C": "unlimited growth, off the film's composition, with solid C favoured; a dose converts or removes nearly all of the main solid within reach, so the amounts may depend on that assumed depth; the co-reactant by itself, from the clean face, goes on depositing its own metal", "500 to 600 °C": "the cycles deposit an excess of the co-reactant's metal, off the film's composition, with solid Al2O3 favoured; a dose converts or removes nearly all of the main solid within reach, so the amounts may depend on that assumed depth; the co-reactant by itself, from the clean face, goes on depositing its own metal", "625 to 650 °C": "unlimited growth, off the film's composition, with solid C favoured; a dose converts or removes nearly all of the main solid within reach, so the amounts may depend on that assumed depth; the co-reactant by itself, from the clean face, goes on depositing its own metal"}, "°C": [100, 150, 200, 250, 300, 350, 400], "Ni in a cycle": [0.039, 0, 0.056, 1.1, 7.3, 5.8, 6.3], "Al in a cycle": [0.022, 0, 0.034, 0.65, 7.5, 8.7, 10], "Ni from the precursor alone, with no sink for its carbon": [0, 0.061, 0.0075, 0.12, 0.025, 0.024, 0.13], "the same if its residues can form solids": [0, 0.061, 0.0075, 0.11, 0.029, 0.024, 0.19], "Ni from the precursor alone, if its residues can form solids, and its carbon graphite, with no barrier": [0, 0.061, 0.023, 0.79, 0.03, 0.024, 0.19], "atoms from Al(CH3)3 alone, in one dose after a long exposure of the clean face": [0, 0, 0, 0, 0.015, 0.27, 2.4], "atoms a nm² in a cycle with longer doses of Ni(dmap)2": {"225 °C": {"times as long": [1, 10, 100], "Ni": [0.29, 0.37, 2.1], "Al": [0.17, 0.16, 0.15]}, "250 °C": {"times as long": [1, 10, 100], "Ni": [1.1, 2.1, 14], "Al": [0.65, 0.61, 0.49]}}, "atoms a nm² in a cycle with longer doses of Al(CH3)3": {"350 °C, where a longer dose's amounts are still changing": {"times as long": [1, 10, 100], "Ni": [5.8, 7.3, 8.1], "Al": [8.7, 12, 30]}, "375 °C, where a longer dose's amounts are still changing": {"times as long": [1, 10, 100], "Ni": [5.2, 5.8, 6.5], "Al": [8.0, 14, 55]}}, "still_changing_in_the_last_cycle": "125, 350 to 450 and 600 °C", "earlier_cycles_that_did_grow_where_the_last_doesn't,_if_ten_or_more": {"125 °C": 22, "200 °C": 10}, "C left in broken ligands by its first dose": [0, 0, 6.9, 11, 9.9, 5.0, 0.76], "at_200_°C_where_the_cycles_give_no_growth": {"left_on_each_nm2": {"CH2*": 7.6, "Ni*": 4.2, "O*": 1.6, "CH*": 0.52}, "most_limiting_step": "CH3* → CH3(g), in the dose and purge of Al(CH3)3. Its barrier on the bare face is 2.64 eV. Made ten times faster both ways, it raises the growth a few cycles later from 0.056 to 0.34, the most of 6 tried that pile up no residue. Over the last 20 of 200 more cycles the mean growth is 0.34 with that haste, and 0.056 without."}}, "RPBE": {"outcomes": {"50 to 75 °C": "no growth of Ni2Al3", "100 °C": "self-limited growth, off the film's composition", "125 °C": "self-limited growth, off the film's composition, with solid C favoured", "150 to 275 °C": "no growth of Ni2Al3, with solid C favoured", "300 to 325 °C": "no growth of Ni2Al3, with solid C favoured; the co-reactant by itself, from the clean face, goes on depositing its own metal", "350 to 375 °C": "the cycles deposit an excess of the co-reactant's metal, with solid C favoured; the co-reactant by itself, from the clean face, goes on depositing its own metal", "400 to 500 °C": "unlimited growth, off the film's composition, with solid C favoured; the co-reactant by itself, from the clean face, goes on depositing its own metal", "525 °C": "unlimited growth, off the film's composition, with solid C favoured; a dose converts or removes nearly all of the main solid within reach, so the amounts may depend on that assumed depth; the co-reactant by itself, from the clean face, goes on depositing its own metal", "550 to 625 °C": "unlimited growth, off the film's composition, with solid C favoured", "650 °C": "unlimited growth, off the film's composition, with solid C favoured; the co-reactant by itself, from the clean face, goes on depositing its own metal"}, "°C": [100, 150, 200, 250, 300, 350, 400], "Ni in a cycle": [0.31, 0.0081, 0.089, 0, 0, 0.0057, 2.0], "Al in a cycle": [0.15, 0.0097, 0.089, 0, 0.018, 3.3, 26], "Ni from the precursor alone, with no sink for its carbon": [0, 0, 0.21, 1.9, 16, 160, 1100], "Ni from the precursor alone, if its residues can form solids, and its carbon graphite, with no barrier": [0, 0, 0.21, 2.0, 17, 170, 1200], "atoms from Al(CH3)3 alone, in one dose after a long exposure of the clean face": [0, 0, 0, 0.016, 0.31, 3.5, 3.7], "still_changing_in_the_last_cycle": "50, 125, 175, 250, 325 and 425 to 450 °C", "earlier_cycles_that_did_grow_where_the_last_doesn't,_if_ten_or_more": {"150 °C": 11}, "where_the_layer_swings_from_cycle_to_cycle_so_that_the_last_ones'_mean_is_given": "75 to 100 and 475 to 500 °C", "C left in broken ligands by its first dose": [0, 0, 0.014, 0.62, 0.056, 0.012, 0.0064], "at_75_°C_where_the_cycles_give_no_growth": {"left_on_each_nm2": {"Ni*": 9.0, "Ni(dmap)*": 2.3, "H*": 1.4, "CH3*": 0.42}}}, "rev-vdW-DF2, if every adsorbate crowds every other": {"50 to 75 °C": "no growth of Ni2Al3", "100 to 175 °C": "no growth of Ni2Al3, with solid Al2O3 favoured", "200 to 225 °C": "no growth of Ni2Al3, with solid C favoured", "250 to 275 °C": "unlimited growth, off the film's composition, with solid C favoured", "300 to 325 °C": "self-limited growth, off the film's composition, with solid C favoured", "350 °C": "self-limited growth, off the film's composition", "375 °C": "growth, off the film's composition; the co-reactant by itself, from the clean face, goes on depositing its own metal", "400 to 650 °C": "no growth of Ni2Al3, with solid Al2O3 favoured; the co-reactant by itself, from the clean face, goes on depositing its own metal"}}, "one_simulated_cycle": {"about": "Cycle 100 of rev-vdW-DF2's simulation at 300 °C, on each nm². Only the largest amounts are given.", "doses": [{"dose": "Ni(dmap)2", "gases_given_off_less_taken_up": {"Ni(dmap)2(g)": -4.0, "CH3N(CH3)CH2C(CH3)O(g)": 3.8, "AlH2(dmap)(g)": 1.6, "H2(g)": 0.49}, "left_after_its_purge": {"CH*": 5.9, "Ni*": 5.0, "O*": 2.9, "Al(dmap)*": 2.5, "C*": 0.21, "CH2*": 0.07}, "change_in_solids": {"NiAl(s)": -5.7, "Ni5Al3(s)": 1.1, "Ni2Al3(s)": -0.29, "Ni3Al4(s)": -0.28, "Ni3Al(s)": 0.14}}, {"dose": "Al(CH3)3", "gases_given_off_less_taken_up": {"CH3(g)": 20, "Al(CH3)3(g)": -8.6, "Al(dmap)(CH3)2(g)": 2.5, "H2(g)": 0.61, "AlH(CH3)2(g)": 0.016, "Ni(dmap)2(g)": 0.0082, "CH4(g)": 0.006}, "left_after_its_purge": {"CH*": 5.9, "O*": 2.9, "C*": 0.57, "CH2*": 0.056}, "change_in_solids": {"NiAl(s)": 8.7, "Ni5Al3(s)": -1.1, "Ni2Al3(s)": 0.53, "Ni3Al4(s)": 0.48, "Ni3Al(s)": -0.14}}, {"dose": "H2", "gases_given_off_less_taken_up": {"H2(g)": -0.84, "Al(CH3)3(g)": 0.13}, "left_after_its_purge": {"CH*": 5.7, "O*": 2.9, "CH2*": 0.41, "C*": 0.074}, "change_in_solids": {"NiAl(s)": 0.3, "Ni2Al3(s)": -0.076, "Ni3Al4(s)": -0.05}}]}, "simulated_window_up_to_400_°C": {"rev-vdW-DF2": "none", "r²SCAN+rVV10": "none", "optB88-vdW": "none", "RPBE": "none", "agreement": "No functional has one.", "rev-vdW-DF2, if every adsorbate crowds every other": "none", "self-limited growth, without the window's other conditions": {"rev-vdW-DF2": "225 and 275 to 350 °C", "r²SCAN+rVV10": "100 to 300 °C", "optB88-vdW": "225 to 375 °C", "RPBE": "100 to 125 °C"}}}